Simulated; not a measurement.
{"formula": "SrCaPd2", "space_group": "P4/mmm", "property": "plasma frequency and Fermi velocity", "method": {"name": "r²SCAN", "program": "The DFT code and BoltzTraP2 26.3.1", "known_error": "In our tests on 28 metals, its plasma frequencies missed the measured ones by 13% in the median and were mostly too high, most of all in the magnets Fe and FeSn, at 1.7 and 2.6 times the measured."}, "notes": ["BoltzTraP2 interpolated the bands from 1300 irreducible k-points. The sums over the Fermi surface are at 300 K, without spin–orbit coupling. The plasma frequency is Drude's, unscreened. All electrons are taken to have one mean free path λ, which isn't calculated. Correlations that make electrons heavier are left out."], "values": {"plasma_frequency_eV": 3.55, "rms_fermi_velocity_1e5_m_per_s": 5.74, "resistivity_times_mean_free_path_1e-16_ohm_m2": 25.7, "lowest_plasma_frequency_eV": 3.07, "highest_plasma_frequency_eV": 3.77, "resistivity_times_mean_free_path_along_best_axis_1e-16_ohm_m2": 24.6, "resistivity_times_mean_free_path_along_worst_axis_1e-16_ohm_m2": 28.2}, "structure": {"cell": {"a": 5.105, "c": 3.601}, "sites": [["Sr", "1a", 0, 0, 0], ["Ca", "1c", 0.5, 0.5, 0], ["Pd", "2e", 0, 0.5, 0.5]], "relaxed_in": "r²SCAN", "starting_structure": "a calculated one from the Alexandria database"}, "ground_state": {"method": "r²SCAN", "program": "dft", "energy_above_hull_meV_per_atom": 67, "magnetic_order": "none"}, "notes_on_the_results": {"notes": ["The plasma frequency is 3.77 eV in the ab plane and 3.07 along c, with a root mean square of 3.55. On their own k-mesh, these sums have 0.34 states per eV and atom at the Fermi level.", "The resistivity times λ is 24.6 × 10⁻¹⁶ Ω m² in the ab plane and 28.2 along c, with a harmonic mean of 25.7.", "The remaining notes are on the crystal's structure and ground state.", "Another structure of this formula, one from Alexandria in space group Amm2, lies 51 meV per atom below the crystal."]}, "run_times": {"this_property": ["r²SCAN single point with band energies, 6 runs (4 atoms, 448 k-points): from 12 s (bands at 90 k-points) to 24 s (bands at 320 k-points) on 4 vCPUs (Intel Xeon), summing to 1.7 min.", "r²SCAN single point with band energies (4 atoms, 448 k-points, bands at 1,300 k-points): 10 s on 16 vCPUs (Intel Xeon).", "BoltzTraP2, band interpolation and Boltzmann transport, 4 runs (4 atoms, 5 bands): from 17 s (504 irreducible k-points) to 30 s (1,300 irreducible k-points) on 4 vCPUs (AMD EPYC), summing to 88 s.", "Together these used 15 vCPU-minutes."]}}